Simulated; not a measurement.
{"step": "AlH3(N(CH3)3)* → AlH2(N(CH3)3)* + H*", "covered_by": "Cl*, 6 in the cell, or 5.9 a nm²", "face": "RhAl(110)", "about": "Part of a network of reactions for the thermal atomic layer deposition of RhAl on itself. The slab was cut from the crystal at rev-vdW-DF2's lattice (a = 2.990 Å), and is 6.4 Å thick, with its lowest 50% of atoms held and Al and Rh outermost. In rev-vdW-DF2 it had the lowest surface energy of 8 endings of 5 low-index faces that aren't polar, each in its smallest cell, at chemical potentials midway between those of the film's equilibria with its two neighbouring solids. In rev-vdW-DF2's tests of this slab with Cl, CO and an adatom, a finer k-mesh than the energies' moved an energy of adsorption by up to 0.04 eV (2.3%), a wider cell (where the site was the same) by 0.009 eV (0.5%), and more held layers by 0.06 eV (3.7%), where the percentages are of those energies' mean size.", "method": "Plane-wave PAW DFT in our DFT code. rev-vdW-DF2 made the structures and vibrations, from starts that learned potentials proposed, and r²SCAN+rVV10, optB88-vdW and RPBE are single points on those structures. optB88-vdW is close kin to rev-vdW-DF2, so their agreement shows little. RPBE has no dispersion, so it binds large fragments too weakly, to the slab and to each other. A star marks what is adsorbed. Energies are electronic, with no zero-point energy unless they say so. PET-MAD ran with D3 dispersion. The slab is Al32Rh32, with its lowest 32 atoms held, in a cell of 1.01 nm² by 25 Å, with a dipole correction. Its k-mesh is 2×2 shifted for structures and 3×3 for energies, which are extrapolated from a Gaussian smearing of 0.2 eV. Each energy had a search for lower electronic states. rev-vdW-DF2's also tested for a magnet, and the other methods have spin only where it found one. In a bond or a structure the slab's atoms are marked (s) and the layer's (l), and z is from the slab's highest atom under the layer alone. Atoms count as bonded within 1.22 times the sum of their covalent radii plus 0.1 Å, and hollows of different stacking aren't told apart. Wavenumbers are with the slab held still, so by the reduced mass the stretch of a bond to one of its atoms is too low, by up to about half where that atom is much the lighter. The layer is held still too, so the stretch of a heavy atom's bond to one of its light atoms can be several times too low. The layer's copies are spectators, and whatever the equation names is added to them. Every structure has that same count, which stay whole on the slab but are arranged anew, and its energy is taken against the layer alone, as its own search arranged it, which needn't be the lowest way. What is added can squeeze the spectators into the rest of a small cell, which can cost more than on a wide face at this coverage. Only a metal atom that is added, bare or in a complex, may bond to spectators, and not if one of its ligands is their like. Any other bond to one counts as another species, and so as another step. Whether such a layer would form, or last at a process's temperature, isn't tested here. Each reactant and product is at its lowest found, in a cell of its own with the whole layer. But AlH3(N(CH3)3)* was sought by landing the free molecule, so a lower form may lie behind a barrier. A path may pass through such a form, and the values still count from the given one.", "the_layer_alone_in_rev-vdW-DF2": {"copies_by_their_bonds": {"Cl to 1 Al and 1 Rh": 4, "Cl to 1 Al and 2 Rh": 2}}, "search": "The learned potential PET-MAD began 18 scans and 40 guesses with the bonds half made, tried tops in 112 further arrangements of the spectators, and refined the lowest. DFT tried 3 of its lowest paths, and a lower one may exist. Moves between sites, of the spectators too, are taken to be faster than the step.", "known_errors": ["Against 15 barriers of small molecules on Ru, Rh, Ir and NiAl, derived from measurements (three are those of functionals that match molecular beams, one of them RPBE), the mean absolute error was 0.41 eV (46% of the mean size) in rev-vdW-DF2, 0.50 (55%) in r²SCAN+rVV10, 0.35 (39%) in optB88-vdW and 0.16 (18%) in RPBE. On average rev-vdW-DF2 put the 7 from the gas 0.56 eV (77%) too low, the 5 splittings on the surface 0.29 eV (31%) too low and the 3 recombinations 0.28 eV (22%) too high. In rev-vdW-DF2, 29 differences between them of over 0.2 eV (0.87 on average) were 58% off, and 86% had the right sign. So rev-vdW-DF2 missed our pass mark (0.2 eV and 25%, with differences under 50% off and 85% right in sign). RPBE met it. Trends between faces are barely tested. No measured case had a halogen, a precursor or a large ligand, or was on Mo or a silicide.", "In all 26 whole reactions that were checked against tabulated enthalpies (of metal halides, carbonyls and RuO₄), all four methods put the way from the gaseous precursor to the film too far uphill, by a mean 1.6 to 1.9 eV a molecule (47% to 57% of the mean size). Their spread doesn't show this error, and how it's shared among the steps is unknown.", "That check is of clean faces. Among spectators only two values were checked, water's binding among O on Ru and CO's barrier to burning among O on Rh (with 0.44 of a layer, against the measured 0.5), and the mean absolute error was 0.18 eV (20% of the mean size) in rev-vdW-DF2, 0.33 (37%) in r²SCAN+rVV10, 0.18 (21%) in optB88-vdW and 0.27 (30%) in RPBE. These are too few for a pass.", "A lower arrangement may exist. A fragment that is no step's reactant has seldom had such a start.", "Of 161 random states and tops on covered faces, a search twice as long from another seed found one lower by over 0.1 eV for 29 (18%), by 1.12 eV at most, and only a higher one for 25. It found one for 1 of the 2 that had none.", "In 14 random cases with no spin in the narrower cells, VASP's r²SCAN+rVV10 gave the saddles' heights over their two ends within 0.008 eV of this program's on average (1.0% of their mean size), and 0.04 eV at worst."], "outcome": "The top is a saddle that was converged on DFT's forces, with a negative curvature along its mode. DFT relaxations from its two sides gave the structures before and after it. Those could stop at 0.05 eV/Å, so either may be a shelf and no true minimum.", "top_above_the_reactants_eV": {"covered": {"rev-vdW-DF2": 0.17, "r²SCAN+rVV10": 0.21, "optB88-vdW": 0.17, "RPBE": 0.11, "range": "0.10 eV, 61% of their mean size (0.04 eV without RPBE)"}, "clean": {"rev-vdW-DF2": 0.06, "r²SCAN+rVV10": 0.07, "optB88-vdW": 0.08, "RPBE": 0.07}}, "top_above_the_free_molecule_eV": {"covered": {"rev-vdW-DF2": -2.67, "r²SCAN+rVV10": -2.98, "optB88-vdW": -2.67, "RPBE": -1.49, "range": "1.49 eV, 61% of their mean size (0.31 eV without RPBE)", "signs": "agree"}, "clean": {"rev-vdW-DF2": -3.11, "r²SCAN+rVV10": -3.56, "optB88-vdW": -2.95, "RPBE": -2.17}}, "rise_of_the_top_from_the_clean_face_eV": {"rev-vdW-DF2": 0.44, "r²SCAN+rVV10": 0.57, "optB88-vdW": 0.27, "RPBE": 0.68, "range": "0.41 eV, 84% of their mean size (0.30 eV without RPBE)", "signs": "agree"}, "entrance": "PET-MAD pressed the molecule through the layer onto the slab and lifted it off in several ways, and DFT relaxed only the highest point of the lowest one or two, with the height of its centre held and springs that keep its bonds from stretching far, which can raise it. A point whose layer then moved by over 0.8 Å is passed over, so the easiest way in may be lower. It lay 2.0 Å from the slab, and at -0.68 eV against the free molecule in rev-vdW-DF2. So no clear barrier over the gas was seen, but the potential may hide one further in. In rev-vdW-DF2 it takes 0.6 eV/Å to hold it there, so it's on a steep slope, and the top lies elsewhere. The layer moved by up to 0.6 Å in that relaxation, so a point further in may lie higher.", "rates": {"about": "By transition-state theory, at kT/h over the highest in free energy of the top and the two sides, with no tunnelling, diffusion or count of equivalent paths. Where two fragments meet, a constant is per site, and is to be multiplied by both coverages. The adsorbate's atoms vibrate harmonically on a rigid slab, with imaginary modes and those under 50 cm⁻¹ raised to that, which understates the entropy of what is loosely bound. They leave out the layer's own vibrations and the entropy of its arrangements. The products apart have no energy here, so no rise to them is counted.", "°C": [200, 300, 400], "forward": {"rev-vdW-DF2_zero_point_change_to_the_top_eV": -0.06, "rev-vdW-DF2_prefactor_over_the_top_at_300_°C_per_s": "7.8e+12", "log10_rate_constant_per_s": {"rev-vdW-DF2": [11.7, 12.0, 12.1], "r²SCAN+rVV10": [11.3, 11.6, 11.9], "optB88-vdW": [11.7, 12.0, 12.2], "RPBE": [12.4, 12.5, 12.6], "range": [1.1, 0.9, 0.7], "range_without_RPBE": [0.4, 0.4, 0.3]}}, "from_the_gas": {"about": "Of an ideal gas that is trapped at every collision, and then either leaves or takes this step, on 15 sites a nm². It assumes a free way to where the path begins, which may be a ready hole in the layer, so the real chance may be orders of magnitude lower.", "collisions_per_site_and_s_at_10_Pa": [8600.0, 7800.0, 7200.0], "log10_chance_per_collision_if_the_way_in_is_free": {"rev-vdW-DF2": [0.0, 0.0, 0.0], "r²SCAN+rVV10": [0.0, 0.0, 0.0], "optB88-vdW": [0.0, 0.0, 0.0], "RPBE": [0.0, 0.0, 0.0], "range": [0.0, 0.0, 0.0], "range_without_RPBE": [0.0, 0.0, 0.0]}}}, "in_rev-vdW-DF2": {"apart": {"AlH3(N(CH3)3)*": "Al to 2 Al and 2 Rh; H to 1 Al; H to 1 Rh (×2)", "H*": "H to 1 Al and 2 Rh"}, "along_the_path": {"before": {"eV_against_the_top_on_the_structures_mesh": -0.2, "parting_Al1–H15_Å": 1.8, "bonded": "Al to 2 Al and 2 Rh; H to 1 Al; H to 1 Rh (×2); Al to a spectator's Cl"}, "top": {"eV_against_the_top_on_the_structures_mesh": 0.0, "parting_Al1–H15_Å": 2.54, "bonded": "Al to 2 Al and 2 Rh; H to 1 Al; H to 1 Rh (×2); Al to a spectator's Cl"}, "after": {"eV_against_the_top_on_the_structures_mesh": -0.66, "parting_Al1–H15_Å": 3.79, "bonded": "Al to 2 Al and 2 Rh; H to 1 Al and 1 Rh; H to 1 Rh (×2); Al to a spectator's Cl"}}, "at_the_top": {"bonds_to_the_slab_Å": {"Al1–Rh(s)": [2.52, 2.52], "Al1–Al(s)": [2.89, 2.94], "H15–Al(s)": [1.64], "H16–Rh(s)": [1.68], "H17–Rh(s)": [1.67]}, "own_bonds_Å": {"Al1–N6": 2.05, "C2–N6": 1.5, "N6–C7": 1.5, "N6–C11": 1.49, "Al1–H16": 1.86, "Al1–H17": 1.87}, "bader_charge_e": 0.78, "bader_charges_e": {"Al1": 2.19, "C2": 0.27, "N6": -1.14, "C7": 0.26, "C11": 0.27}, "work_function_eV": {"the_layer_alone": 5.65, "with_it": 4.14}, "wavenumbers_cm-1": "446i 57 68 95 163 177 223 241 288 290 314 350 371 378 418 426 439 522 542 794 867 886 952 962 1033 1086 1087 1212 1213 1221 1393 1394 1425 1427 1432 1437 1455 1456 1465 1610 1669 1716 2936 2942 2949 3017 3026 3028 3055 3066 3069", "to_the_nearest_spectators_Å": ["Al1–Cl(l) 2.27", "H5–Cl(l) 2.80", "H15–Cl(l) 3.11"], "structure_Å": "Al1 0.00 0.00 1.85; C2 -1.73 1.65 3.72; H3 -2.66 1.22 3.32; H4 -1.89 1.96 4.76; H5 -1.44 2.52 3.12; N6 -0.64 0.62 3.69; C7 0.54 1.22 4.40; H8 0.87 2.11 3.85; H9 1.36 0.50 4.44; H10 0.23 1.50 5.42; C11 -1.12 -0.58 4.44; H12 -1.99 -1.00 3.92; H13 -1.41 -0.28 5.46; H14 -0.32 -1.33 4.49; H15 -2.22 1.12 1.36; H16 -1.21 -1.36 1.44; H17 0.89 1.61 1.48; Al(s) -1.66 1.23 -0.17; Al(s) 1.90 -1.27 0.01; Rh(s) -0.73 -1.30 -0.18; Rh(s) 0.97 1.20 -0.14; Cl(l) 1.66 -1.34 2.62; Cl(l) -0.33 4.78 1.90; Cl(l) -4.43 -1.02 1.84"}}, "doubts": ["Some of these results are doubtful; see the notes after them."], "notes_on_the_results": {"doubts": ["On PET-MAD 16 of 112 starts of AlH3(N(CH3)3)* on the clean face broke up, so it may split as it lands. Its state is only the lowest that stayed whole."]}, "run_times": ["a search for a fragment's layers with the learned potential PET-MAD (80 atoms): 2,173 s on 16 vCPUs (AMD EPYC).", "anneals by molecular dynamics, and relaxations with a learned potential, and not DFT (70 atoms): 98 s on one shared H100.", "relaxations with a learned potential, and not DFT (70 atoms): 1 s on one shared H100.", "rev-vdW-DF2 relaxation of a slab in our DFT code, 5 runs (70 atoms): 57 to 212 s each on 16 vCPUs (AMD EPYC, Intel Xeon).", "rev-vdW-DF2 single point on a slab in our DFT code, with a search for lower electronic states, 4 runs (70 to 87 atoms): 27 to 317 s each on 16 vCPUs (AMD EPYC, Intel Xeon).", "a search for a fragment's poses with the learned potential PET-MAD (81 atoms): 670 s on 16 vCPUs (AMD EPYC).", "a search for a step's saddles with the learned potential PET-MAD, 2 runs (81 to 87 atoms): 338 to 875 s each on 16 vCPUs (AMD EPYC, Intel Xeon).", "a search for a fragment's poses among spectators with the learned potential PET-MAD (87 atoms): 676 s on 16 vCPUs (AMD EPYC).", "rev-vdW-DF2 search for a saddle and its ends in our DFT code, with the learned potential PET-MAD choosing the steps (87 atoms): 1,332 s on 16 vCPUs (Intel Xeon).", "r²SCAN+rVV10 single point on a slab in our DFT code, with a search for lower electronic states, 2 runs (70 to 87 atoms): 138 to 342 s each on 16 vCPUs (Intel Xeon).", "optB88-vdW single point on a slab in our DFT code, with a search for lower electronic states, 2 runs (70 to 87 atoms): 39 to 47 s each on 16 vCPUs (AMD EPYC, Intel Xeon).", "RPBE single point on a slab in our DFT code, with a search for lower electronic states, 2 runs (70 to 87 atoms): 54 to 68 s each on 16 vCPUs (Intel Xeon).", "rev-vdW-DF2 force constants of an adsorbate by finite differences in our DFT code, 3 runs (87 atoms): 389 to 469 s each on 16 vCPUs (AMD EPYC, Intel Xeon)."]}